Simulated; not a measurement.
{"formula": "Y3BeCrS7", "space_group": "P6_3", "property": "relaxed structure and formation energy", "method": {"name": "r²SCAN", "program": "dft", "known_error": "On compounds other than oxides and halides in our tests, it missed measured formation enthalpies by 0.06 eV per atom and volumes by 1.6% on average. Its competing phases and elements may have used one too. Put on one zero, their energies agreed within 0.13 meV per atom in nine of ten, but about one magnetic run in fifty ended in another state."}, "notes": ["A learned potential took the relaxation's first steps, and DFT finished it. No distortion of lower symmetry was looked for, except any that an order of spins or orbitals brings, so the crystal may be unstable against one.", "The hull is built from a list of measured and predicted phases of these elements, in the same method. Most of those were relaxed by a learned potential and then loosely by DFT, which in a few left the potential's cell as it was.", "In our tests the cohesive energies of 22 transition metals missed by 0.4 eV per atom on average, and a compound carries its elements' errors in proportion.", "A label such as S1 counts that element's sites, in the structure's order.", "Our list of phases has no other structure of this formula, so none was compared.", "r²SCAN can choose the wrong magnetic order, or give one to a crystal that really has none."], "caution": "Some of these results are doubtful; see the notes after them.", "values": {"formation_energy_eV_per_atom": -1.88, "energy_above_hull_meV_per_atom": 48, "cohesive_energy_eV_per_atom": 5.24, "band_gap_eV": 1.47, "gap_is_direct": false, "least_direct_gap_eV": 1.48, "density_g_per_cm3": 3.82, "volume_Å3_per_atom": 19.99, "magnetic_order": "antiferromagnetic", "kind_of_order_is_decided_in_this_method": true, "net_moment_μB_per_formula_unit": 0.0, "dimensions_of_bonding": 3, "is_polar": true, "nearest_neighbours_Å": {"Be–S": 2.11, "Cr–S": 2.39, "Y–S": 2.67}, "neighbours": {"Y": "7 S at 2.67 to 3.00 Å [1 more S at 3.81 Å]", "Be": "4 S at 2.11 Å [BeS₄ tetrahedron, angles 106 to 113°]", "Cr": "6 S (3 at 2.39 and 3 at 2.44 Å) and 2 Cr at 3.01 Å [CrS₆ octahedron, angles 84 to 95°]", "S1": "1 Be at 2.11 Å and 3 Y at 2.70 Å", "S2": "2 Cr at 2.39 and 2.44 Å (77° apart) and 3 Y (1 at 2.85, 1 at 2.86 and 1 at 3.00 Å)", "S3": "1 Be at 2.11 Å and 3 Y (1 at 2.67, 1 at 2.78 and 1 at 2.89 Å)"}, "shortest_distances_of_other_pairs_Å": {"Y–Be": 3.39, "Y–Cr": 3.46, "Y–Y": 3.97}, "lowest_mixture_of_other_formulas": [{"formula": "Y2S3", "space_group": "Ia-3", "share_of_atoms": 0.625, "formation_energy_eV_per_atom": -2.408, "structure_is_by_analogy": true}, {"formula": "BeCr2S4", "space_group": "Fd-3m", "share_of_atoms": 0.292, "formation_energy_eV_per_atom": -1.102, "structure_is_by_analogy": true}, {"formula": "BeS", "space_group": "F-43m", "share_of_atoms": 0.083, "formation_energy_eV_per_atom": -1.222, "structure_is_from": "the Materials Project"}], "energy_above_that_mixture_meV_per_atom": 48}, "structure": {"cell": {"a": 9.592, "c": 6.021}, "sites": [["Y", "6c", 0.1534, 0.3952, 0], ["Be", "2b", "1/3", "2/3", 0.4135], ["Cr", "2a", 0, 0, 0.3311], ["S", "2b", "1/3", "2/3", 0.7634], ["S", "6c", 0.0957, 0.2266, 0.5875], ["S", "6c", 0.1017, 0.5806, 0.279]], "relaxed_in": "r²SCAN", "before_relaxation": {"source": "a calculated one from the Materials Project", "space_group": "P6_3", "cell": {"a": 9.589, "c": 6.006}, "sites": [["Y", "6c", 0.148, 0.393, 0], ["Be", "2b", "1/3", "2/3", 0.4169], ["Cr", "2a", 0, 0, 0.3042], ["S", "2b", "1/3", "2/3", 0.7667], ["S", "6c", 0.0884, 0.2269, 0.5612], ["S", "6c", 0.1029, 0.5828, 0.2805]]}}, "notes_on_the_results": {"notes": ["Through its 7 S, Y shares a face with 1 Cr, edges with 4 Y, 1 Be and 1 Cr, and corners with 6 Y, 2 Be and 1 Cr. Through its 4 S, Be shares edges with 3 Y, and corners with 6 Y. Through its 6 S, Cr shares faces with 3 Y and 2 Cr, edges with 3 Y, and corners with 3 Y.", "The formation energy is relative to hcp Y (ferromagnetic in r²SCAN, unlike the real metal; the moments lower that metal by about 40 meV per Y atom), hcp Be, antiferromagnetic bcc Cr and orthorhombic S₈.", "The Y₂S₃ in the mixture lies 9 meV per atom below a measured form, which is in space group P2_1/m (COD 4030479).", "The relaxed crystal is itself among the listed phases, one from the Materials Project, and the Materials Project or the COD lists a sample in its space group.", "The band gap is indirect, from Γ to a point near k = (0, 0, 0.05). At their nearest, the two edges' k-points lie 0.05 Å⁻¹ apart. The least direct gap lies at Γ. Here k is in the reciprocal axes of the conventional cell.", "Without a U, the gap in r²SCAN of a compound with moments on an open d shell can be several times too narrow."]}, "run_times": {"relaxation_and_ground_state": ["The learned potential PET-OMat, first guess at the structure, which DFT may not use (24 atoms): 9 s on 4 vCPUs (AMD EPYC).", "r²SCAN single point, 3 runs (24 atoms, 36 k-points): from 16 s (light settings) to 44 s (spin-polarised) on 4 vCPUs (AMD EPYC), summing to 90 s.", "r²SCAN single point, 8 runs (spin-polarised): from 15 s (24 atoms, 36 k-points, light settings) to 65 s (48 atoms, 32 k-points, light settings) on 16 vCPUs (AMD EPYC), summing to 4.6 min.", "r²SCAN relaxation, 4 runs (spin-polarised): from 22 s (24 atoms, 36 k-points, 5 steps) to 42 s (48 atoms, 12 k-points, 5 steps) on 16 vCPUs (AMD EPYC), summing to 2.1 min.", "r²SCAN single point with band energies, 3 runs (24 atoms, 96 k-points, spin-polarised): from 24 s (bands at 4 k-points) to 63 s (bands at 59 k-points) on 16 vCPUs (AMD EPYC), summing to 1.9 min.", "Together these used 2.4 vCPU-hours."]}}